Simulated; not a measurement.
{"formula": "YAg2GaS4", "space_group": "P1", "property": "point defect", "of": {"defect": "S vacancy", "site": ["S", "1a", 0.3479, 0.3088, 0.6533]}, "method": {"name": "r²SCAN supercell at one k-point, searched from several starting structures in PBEsol, corrected for its size, and set against HSE06's band edges", "program": "VASP 6.6.1, with our DFT code for the band edges and the permittivity, and pydefect 0.10.1 for the correction", "known_error": "Seven anion vacancies' levels were 0.6 eV from measured ones on average; formation energies were 0.5 eV off for Schottky and Frenkel pairs, nearly all in halides, and a like calculation of neutral oxygen vacancies was 0.8 eV off."}, "notes": ["Only the nearest neighbours are listed, so longer bonds may be left out.", "The remaining notes are on the crystal's structure and ground state.", "r²SCAN puts Cu's and Ag's filled d levels too high, so such a compound's gap is typically 0.6 to 1.1 eV too narrow, and can close."], "caution": "Some of these results are doubtful; see the notes after them.", "structure": {"cell": {"a": 7.535, "b": 7.786, "c": 7.801, "alpha": 103.25, "beta": 109.99, "gamma": 112.96}, "sites": [["Ag", "1a", 0, 0, 0], ["Ag", "1a", 0.2212, 0.9388, 0.4368], ["Ag", "1a", 0.4782, 0.1818, 0.1636], ["Ag", "1a", 0.7244, 0.4127, 0.9578], ["Y", "1a", 0.3793, 0.5927, 0.9736], ["Y", "1a", 0.8565, 0.0787, 0.4417], ["Ga", "1a", 0.4332, 0.5495, 0.5205], ["Ga", "1a", 0.9695, 0.5799, 0.5732], ["S", "1a", 0.2873, 0.372, 0.1832], ["S", "1a", 0.3479, 0.3088, 0.6533], ["S", "1a", 0.3521, 0.7784, 0.6914], ["S", "1a", 0.4241, 0.8868, 0.2559], ["S", "1a", 0.812, 0.7776, 0.6268], ["S", "1a", 0.8255, 0.7899, 0.1558], ["S", "1a", 0.8793, 0.3556, 0.2738], ["S", "1a", 0.929, 0.3911, 0.7578]], "relaxed_in": "r²SCAN", "starting_structure": "a calculated one from the Alexandria database"}, "values": {"host_band_gap_eV": 1.76, "stable_charges": [2, 0], "further_charges_may_be_stable": true, "transition_levels": [{"charges": "+2/0", "above_valence_band_eV": 1.04, "below_conduction_band_eV": 0.72}], "formation_energy_with_fermi_level_at_valence_band_top_eV": {"+2": 0.12, "0": 2.2}, "formation_energy_with_fermi_level_in_mid_gap_eV": 1.88, "growth_for_these_energies": {"favours_the_defect": "most", "chemical_potentials_from_elements_at_0_K_eV": {"S": -0.49}, "in_equilibrium_with": ["the phases into which the crystal would decompose, in its place", "elemental Ag", "solid YAgS₂ (structure by analogy)", "solid Y₂S₃ (structure by analogy)"]}, "opposite_growth": {"chemical_potentials_from_elements_at_0_K_eV": {"S": 0.0}, "in_equilibrium_with": ["the phases into which the crystal would decompose, in its place", "elemental S"], "adds_to_formation_energy_eV": 0.49}}, "ground_state": {"method": "r²SCAN", "program": "our DFT code", "energy_above_hull_meV_per_atom": 92, "magnetic_order": "none"}, "notes_on_the_results": {"notes": ["Charges from +2 to 0 were calculated, in a supercell of 64 atoms whose images lie 12.2 Å apart. There, at one mean-value k-point, away from Γ, VASP relaxed eight defect structures with PBEsol, and then, with r²SCAN, the best at each charge that the defect held. A relaxation stops, often at its first step in the second functional, once it is predicted to gain under 4 meV more in the first or 8 meV in the second, and that gain is counted. One that runs out of steps may have up to 50 meV left. The size correction (after Kumagai and Oba) uses a static permittivity of 10.6 to 13.5 by axis. Of three sites it is on the one that is lowest at a charge of +2, by 0.28 and 0.71 eV in PBEsol. Its other charges were started only there, and on another site its levels may differ. Of the eight sites that S has, only three were calculated.", "Aligned by the mean electrostatic potential, HSE06's valence-band top lies 0.44 eV below r²SCAN's, and its conduction-band bottom 0.18 eV above r²SCAN's, whose gap is 1.14 eV with the supercell's settings. Unless it is said below, a deep level stays put while those edges move, so its depth changes by that edge's shift.", "The level (+2/0) is where those two charges cross, but the charge +1 may be stable between them, since not every starting structure settled in the search for a distortion that traps its electron. The charge of 0 may not be stable at all, since the state at a charge of +1 may lie lower.", "At a charge of +2, one Ag atom nearby moves 1.3 Å away from the site, and then has 4 S at 2.47 to 2.88 Å, while one other Ag atom moves 1.1 Å away from the site. At a charge of 0, one Ag atom nearby moves 1.2 Å towards the site, and then has 2 S at 2.62 to 2.96 Å, 1 Ga at 2.74 Å and 2 Ag at 2.78 to 3.18 Å, while one other Ag atom moves 1.1 Å towards the site.", "These energies put the crystal 92 meV per atom above its competing phases of other formulas, so it is taken as level with them, which narrows the chemical potentials' range or fixes them.", "No run was made at a negative charge, since the search stops where PBEsol shows no level of the defect's own for more electrons, so such a state isn't ruled out. Not every starting structure settled in the search for a distortion that traps an electron at a charge of +2, so a lower state at a charge of +1 may have been missed.", "These further numbers aren't settled. At a charge of +1 the search for a trapped electron found one that is bound by 0.35 eV, but its level reached the gap's other edge, where this method can't follow it. The distortion that traps the electron costs 0.99 eV, so that its light would peak at 0.42 eV. With a calculated band mass of 0.32 free-electron masses, a hydrogen-like model would bind the electron at a charge of +1 by roughly 0.12 eV.", "A separate search, for the crystal's doping limits, found this defect lower, with a formation energy at the valence-band top of 5.29 eV at a charge of −2, though perhaps on another site. So a stable charge or a level may be missing or wrong here.", "No growth is in equilibrium with so unstable a crystal. Its own atoms' chemical potentials are on average 0.09 eV higher than those that are used, and one element's may be many times that, which would shift the formation energies, but not the levels."]}, "run_times": {"this_property": ["Our DFT code, r²SCAN single point (16 atoms, 3×3×3 k-mesh): 25 s on 4 vCPUs (Intel Xeon).", "Our DFT code, HSE06 single point (16 atoms, 48 k-points): 3.5 min on 32 vCPUs (Intel Xeon).", "Our DFT code, r²SCAN single point with band energies (16 atoms, 4×4×4 k-mesh, bands at 4 k-points): 21 s on 16 vCPUs (Intel Xeon).", "Our DFT code, r²SCAN DFPT Γ-point phonons, permittivity and Born charges with their ground state (16 atoms, 4×4×4 k-mesh, further k-points of its own for the field's response): 5.7 min on 16 vCPUs (Intel Xeon).", "pydefect, finite-size charge corrections, 10 runs: 2 to 4 s each on 4 vCPUs (AMD EPYC), summing to 26 s.", "Its runs, timed or not, include those on the perfect crystal, and any on an element, but not those behind its hull of competing phases."]}}